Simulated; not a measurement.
{"formula": "NbSe3", "space_group": "P2_1/m", "property": "relaxed structure and formation energy", "method": {"name": "r²SCAN+rVV10", "program": "dft", "known_error": "On layered crystals in our tests, it missed measured formation enthalpies by 0.08 eV per atom and volumes by 1.9% on average. Its competing phases and elements may have used one too. Put on one zero, their energies agreed within 0.13 meV per atom in nine of ten, but about one magnetic run in fifty ended in another state."}, "notes": ["The hull is built from a list of measured and predicted phases of these elements, in the same method. Most of those were relaxed by a learned potential and then loosely by DFT, which in a few left the potential's cell as it was.", "In our tests the cohesive energies of 22 transition metals missed by 0.4 eV per atom on average, and a compound carries its elements' errors in proportion.", "The states at the Fermi level are averaged over about 0.1 eV.", "A label such as Se1 counts that element's sites, in the structure's order.", "A crystal with this formula and space group has been made, but this one began from another, predicted structure, and needn't have the same arrangement of atoms.", "The formation energy is relative to bcc Nb and trigonal Se."], "structure": {"cell": {"a": 5.295, "b": 3.477, "c": 9.373, "beta": 97.99}, "sites": [["Nb", "2e", 0.2095, 0.25, 0.3335], ["Se", "2e", 0.0734, 0.25, 0.8299], ["Se", "2e", 0.5891, 0.25, 0.8311], ["Se", "2e", 0.738, 0.25, 0.4514]], "relaxed_in": "r²SCAN+rVV10", "before_relaxation": {"source": "a calculated one from the Alexandria database", "space_group": "P2_1/m", "cell": {"a": 5.396, "b": 3.495, "c": 9.603, "beta": 94.97}, "sites": [["Nb", "2e", 0.2241, 0.25, 0.3356], ["Se", "2e", 0.0442, 0.25, 0.8204], ["Se", "2e", 0.555, 0.25, 0.8202], ["Se", "2e", 0.7428, 0.25, 0.453]]}}, "values": {"formation_energy_eV_per_atom": -0.771, "energy_above_hull_meV_per_atom": 29, "cohesive_energy_eV_per_atom": 4.49, "band_gap_eV": 0.0, "states_at_fermi_level_per_eV_per_atom": 0.29, "unenhanced_sommerfeld_coefficient_mJ_per_K2_per_mol_of_atoms": 0.69, "density_g_per_cm3": 6.41, "volume_Å3_per_atom": 21.36, "magnetic_order": "none", "dimensions_of_bonding": 2, "is_polar": false, "nearest_neighbours_Å": {"Se–Se": 2.57, "Nb–Se": 2.64}, "neighbours": {"Nb": "8 Se at 2.64 to 2.87 Å", "Se1": "2 Se at 2.57 and 2.73 Å and 2 Nb at 2.64 Å", "Se2": "2 Se at 2.57 and 2.73 Å and 2 Nb at 2.65 Å", "Se3": "4 Nb (2 at 2.65, 1 at 2.86 and 1 at 2.87 Å)"}, "shortest_distances_of_other_pairs_Å": {"Nb–Nb": 3.48}, "lowest_mixture_of_other_formulas": [{"formula": "Nb2Se9", "space_group": "P-1", "share_of_atoms": 0.55, "formation_energy_eV_per_atom": -0.589, "structure_is_from": "the Materials Project"}, {"formula": "NbSe2", "space_group": "P6_3/mmc", "share_of_atoms": 0.45, "formation_energy_eV_per_atom": -1.009, "structure_is_from": "the Materials Project"}], "energy_above_that_mixture_meV_per_atom": 6}, "measured": ["Measured on NbSe3 (monoclinic, Pm): density 6.406 g/cm³."], "notes_on_the_results": {"notes": ["DFT reaches this structure both by itself and after a learned potential has taken the relaxation's first steps. No distortion of lower symmetry was looked for, except any that an order of spins or orbitals brings, so the crystal may be unstable against one.", "Through its 8 Se, Nb shares faces with 2 Nb, edges with 4 Nb, and corners with 2 Nb.", "The strongest bonds, judged by their lengths, form layers, and the shortest contact between those is Se–Se at 3.81 Å.", "The crystal lies 29 meV per atom above another structure of this formula, a measured one (COD 1009037) in space group P2_1/m too but with its atoms arranged differently. That structure has a formation energy of −0.801 eV per atom and 21.8 Å³ per atom, and is listed with 24 atoms in its primitive cell. On its own mesh of k-points, that structure's gap is zero in r²SCAN+rVV10.", "No lower state came from starting with parallel or opposed spins.", "Its electrons could fill whole bands, but these overlap the next by at least 1.95 eV."]}, "run_times": {"relaxation_and_ground_state": ["The learned potential PET-MAD, first guess at the structure, which DFT may not use (8 atoms): 11 s on 4 vCPUs (Intel Xeon).", "r²SCAN+rVV10 single point, 5 runs (8 atoms): from 10 s (180 k-points, light settings) to 16 s (60 k-points, spin-polarised) on 4 vCPUs (AMD EPYC), summing to 61 s.", "r²SCAN+rVV10 single point, 8 runs (spin-polarised, light settings): from 6 s (8 atoms, 180 k-points) to 18 s (16 atoms, 100 k-points) on 16 vCPUs (AMD EPYC), summing to 97 s.", "r²SCAN+rVV10 relaxation, 4 runs (8 atoms): from 8 s (80 k-points, 5 steps) to 27 s (504 k-points, 7 steps) on 16 vCPUs (AMD EPYC), summing to 60 s.", "r²SCAN+rVV10 single point with band energies (8 atoms, 288 k-points, bands at 393 k-points): 13 s on 16 vCPUs (AMD EPYC).", "Together these used 50 vCPU-minutes."]}}